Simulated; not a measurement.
{"formula": "Hf2ON2", "space_group": "P1", "property": "effective masses", "method": {"name": "r²SCAN without spin–orbit coupling or phonons, as the bare bands' conductivity masses, averaged over each edge's carriers at 300 K", "program": "The DFT code and BoltzTraP2 26.3.1", "known_error": "In our tests against HSE06 with spin–orbit coupling, r²SCAN's mean masses were 8% off for the electrons of 12 semiconductors and 13% off for the holes of nine, which were mostly too light."}, "notes": ["A carrier's mass is the harmonic mean over directions.", "The distance to the next band is the least at one k-point, among the states within 0.1 eV of the edge.", "The remaining notes are on the crystal's structure and ground state.", "The gap in r²SCAN is typically 20 to 30% too narrow, by our tests."], "caution": "The crystal's structure or ground state is in some doubt; see the notes after the results.", "values": {"electron_mass_mₑ": 0.69, "electron_masses_by_direction_mₑ": {"at 14° from [01−1]": 0.63, "at 14° from the normal to the bc plane": 0.7, "at 5° from [011]": 0.76}, "electron_density_of_states_mass_mₑ": 0.69, "effective_density_of_conduction_states_at_300_K_per_cm3": 1.4e+19, "conduction_bottom_at": "Γ", "distance_to_the_next_conduction_band_eV": 0.57, "hole_mass_mₑ": 2.7, "hole_masses_by_direction_mₑ": {"at 6° from [110]": 1.9, "at 17° from [101]": 3.1, "at 16° from [011]": 3.7}, "hole_density_of_states_mass_mₑ": 5.5, "effective_density_of_valence_states_at_300_K_per_cm3": 3.2e+20, "valence_top_at": "Γ", "distance_to_the_next_valence_band_eV": 0.02}, "structure": {"cell": {"a": 8.684, "b": 8.703, "c": 8.708, "alpha": 109.33, "beta": 109.51, "gamma": 109.39}, "sites": [["Hf", "1a", 0, 0, 0], ["Hf", "1a", 0.0101, 0.5, 0.5016], ["Hf", "1a", 0.036, 0.2511, 0.7815], ["Hf", "1a", 0.2265, 0.4716, 0.2614], ["Hf", "1a", 0.2621, 0.2144, 0.4668], ["Hf", "1a", 0.2725, 0.7152, 0.9689], ["Hf", "1a", 0.3003, 0.0375, 0.7523], ["Hf", "1a", 0.4831, 0.7432, 0.7117], ["Hf", "1a", 0.5101, 0.001, 0.4894], ["Hf", "1a", 0.5303, 0.5073, 0.0077], ["Hf", "1a", 0.5488, 0.2533, 0.2856], ["Hf", "1a", 0.7275, 0.9585, 0.2493], ["Hf", "1a", 0.7551, 0.7825, 0.5299], ["Hf", "1a", 0.7696, 0.2968, 0.0369], ["Hf", "1a", 0.7929, 0.5306, 0.7409], ["Hf", "1a", 0.9803, 0.7546, 0.2206], ["O", "1a", 0.0552, 0.9895, 0.766], ["O", "1a", 0.0639, 0.7807, 0.0134], ["O", "1a", 0.2375, 0.7772, 0.7392], ["O", "1a", 0.2675, 0.2704, 0.7287], ["O", "1a", 0.2849, 0.238, 0.2262], ["O", "1a", 0.2885, 0.5127, 0.0482], ["O", "1a", 0.5558, 0.0291, 0.7769], ["O", "1a", 0.7884, 0.2304, 0.2672], ["N", "1a", 0.0089, 0.4627, 0.7349], ["N", "1a", 0.024, 0.5448, 0.2754], ["N", "1a", 0.2409, 0.9575, 0.475], ["N", "1a", 0.2532, 0.4657, 0.5156], ["N", "1a", 0.4645, 0.9669, 0.2257], ["N", "1a", 0.4765, 0.727, 0.45], ["N", "1a", 0.5003, 0.2602, 0.0321], ["N", "1a", 0.5177, 0.7343, 0.9622], ["N", "1a", 0.5436, 0.2743, 0.5446], ["N", "1a", 0.7433, 0.4907, 0.9544], ["N", "1a", 0.7447, 0.7663, 0.7746], ["N", "1a", 0.7518, 0.7271, 0.2706], ["N", "1a", 0.7752, 0.5336, 0.4843], ["N", "1a", 0.7886, 0.047, 0.5361], ["N", "1a", 0.9653, 0.2254, 0.984], ["N", "1a", 0.9786, 0.0157, 0.2351]], "relaxed_in": "r²SCAN", "starting_structure": "a calculated one from the Materials Project"}, "ground_state": {"method": "r²SCAN", "program": "dft", "energy_above_hull_meV_per_atom": 6, "magnetic_order": "none"}, "notes_on_the_results": {"notes": ["The remaining notes are on the crystal's structure and ground state.", "The crystal lies 6 meV per atom above another structure of this formula, one from the Materials Project in space group P1 too but with its atoms arranged differently."]}, "run_times": {"this_property": ["r²SCAN single point with band energies, 5 runs (40 atoms, 3×3×3 k-mesh): from 89 s (bands at 63 k-points) to 8.6 min (bands at 320 k-points) on 16 vCPUs (Intel Xeon), summing to 30 min.", "BoltzTraP2, band interpolation and Boltzmann transport (40 atoms, 6 bands, 600 irreducible k-points): 6 s on 4 vCPUs (AMD EPYC).", "Together these used 7.9 vCPU-hours."]}}